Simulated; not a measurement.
{"formula": "ZnGeAs2", "space_group": "I-42d", "property": "point defect", "of": {"defect": "interstitial As"}, "method": {"name": "r²SCAN supercell at one k-point, searched from several starting structures in PBEsol, corrected for its size, and set against HSE06's band edges", "program": "VASP 6.6.1, with our DFT code for the band edges and the permittivity, and pydefect 0.10.1 for the correction", "known_error": "This sort of defect wasn't checked systematically, but donors' levels deeper than 0.1 eV were 0.4 eV from measured ones on average, and anion vacancies' 0.6 eV; formation energies were 0.5 eV off for Schottky and Frenkel pairs, nearly all in halides, and a like calculation of neutral oxygen vacancies was 0.8 eV off."}, "notes": ["Charges from +3 to −3 were calculated, in a supercell of 48 atoms whose images lie 10.6 Å apart. There, at one k-point, VASP relaxed 23 defect structures with PBEsol, and then, with r²SCAN, the best at each charge that the defect held. A relaxation stops, often at its first step in the second functional, once it is predicted to gain under 4 meV more in the first or 8 meV in the second, and that gain is counted. One that runs out of steps may have up to 50 meV left. The size correction (after Kumagai and Oba) uses a static permittivity of 15.0 to 15.5 by axis."], "caution": "Some of these results are doubtful; see the notes after them.", "structure": {"cell": {"a": 5.672, "c": 11.203}, "sites": [["Zn", "4a", 0, 0, 0], ["Ge", "4b", 0, 0, 0.5], ["As", "8d", 0.2509, 0.25, 0.125]], "relaxed_in": "r²SCAN", "starting_structure": "a measured one from the Crystallography Open Database"}, "values": {"host_band_gap_eV": 1.03, "stable_charges": [1, 0, -1], "transition_levels": [{"charges": "+1/0", "above_valence_band_eV": 0.5, "below_conduction_band_eV": 0.53}, {"charges": "0/-1", "above_valence_band_eV": 0.7, "below_conduction_band_eV": 0.34}], "formation_energy_with_fermi_level_at_valence_band_top_eV": {"+3": 3.29, "+2": 3.0, "+1": 2.71, "0": 3.21, "-1": 3.9, "-2": 5.85}, "formation_energy_with_fermi_level_in_mid_gap_eV": 3.21, "growth_for_these_energies": {"favours_the_defect": "most", "chemical_potentials_from_elements_at_0_K_eV": {"As": 0.0}, "in_equilibrium_with": ["elemental As"]}, "opposite_growth": {"chemical_potentials_from_elements_at_0_K_eV": {"As": -0.41}, "in_equilibrium_with": ["elemental Ge", "solid Zn₃As₂ from the Materials Project"], "adds_to_formation_energy_eV": 0.41}, "unpaired_electrons": {"+1": 0, "0": 1, "-1": 0}, "capture_of_a_carrier": {"charge_before": 1, "captures": "electron", "zero_phonon_line_eV": 0.53, "relaxation_energy_eV": 0.76, "mean_phonon_energy_meV": null, "huang_rhys_factor": null, "classical_barrier_to_nonradiative_capture_eV": null, "emission_peak_if_radiative_eV": null, "emission_width_at_300_K_eV": null}}, "ground_state": {"method": "r²SCAN", "program": "our DFT code", "energy_above_hull_meV_per_atom": 0, "magnetic_order": "none"}, "notes_on_the_results": {"notes": ["Aligned by the mean electrostatic potential, HSE06's valence-band top lies 0.18 eV below r²SCAN's, and its conduction-band bottom 0.24 eV above r²SCAN's, whose gap is 0.61 eV with the supercell's settings. Unless it is said below, a deep level stays put while those edges move, so its depth changes by that edge's shift.", "At a charge of −1, it has 1 Ge at 2.31 Å, 1 As at 2.37 Å and 1 Zn at 2.47 Å, and one As atom has moved 1.0 Å away from it. At a charge of 0, with one unpaired electron and 42% of the atoms' spin on one As, it has 1 As at 2.33 Å, 1 Ge at 2.34 Å and 1 Zn at 2.59 Å, and one As atom has moved 0.9 Å away from it. At a charge of +1, it has 1 Zn at 2.32 Å and 2 As at 2.39 to 2.44 Å, and one Zn atom has moved 0.9 Å away from it.", "At a charge of +3 it or the atoms near it can rearrange, but the best such structure that was found misses being stable by 0.58 eV where it comes nearest: it has 4 As at 2.46 to 2.95 Å, 2 Zn at 2.51 to 2.64 Å and 1 Ge at 2.96 Å.", "At a charge of +1 the defect can capture an electron from the conduction-band bottom, which frees 0.53 eV. The atoms then rearrange, by 46.8 amu^½ Å in mass-weighted distance, and give 0.76 eV to phonons, which is more than that, so it gives off no light. An atom moves by 1.5 Å or more, so that distance is too long if a like site lies nearer. By the forces that set off that motion, the phonons' mean energy is 6 meV, and so the Huang–Rhys factor is 132. The two states' parabolas cross 0.02 eV up, which is the classical barrier to capture without light. Any error in HSE06's gap passes into these energies. One pair of parabolas doesn't describe so long a move, so the phonons' energy, the Huang–Rhys factor and the barrier can't be trusted. In our tests in GaN, this method's emission peaks were 0.15 to 0.9 eV too low.", "With the Fermi level at the valence-band top, the formation energy is 7.34 eV at a charge of −3. By these runs that charge is never stable, and in a larger cell the defect may not keep it.", "At a charge of −2, where it isn't stable, the last carriers may be the band's own, which only so small a cell holds near the defect. The size correction reaches 1.5 eV, so the energy at a charge of +3 is less sure. The charge 0 is stable by only 0.10 eV, which is within this method's error, so it may not be stable at all. Each charge's spin was chosen in PBEsol, at a k-point that splits degenerate levels, so a higher one may be the true one. Only a few of its possible places were calculated, so a lower one may have been missed. Only the nearest neighbours are listed, so longer bonds may be left out.", "The remaining notes are on the crystal's structure and ground state.", "Only estimates put some other structures of this formula higher, so one may still be lower. They rest partly on a stored DFT result in our DFT code's r²SCAN+rVV10, shifted by a fit to the scale of our DFT code's r²SCAN, and partly on a structure that a learned potential relaxed, and DFT didn't.", "At its size, the gap in r²SCAN is typically 20 to 40% too narrow, by our tests, and can be under half the real one."]}, "run_times": {"this_property": ["Our DFT code, r²SCAN single point (8 atoms, 75 k-points): 9 s on 4 vCPUs (AMD EPYC).", "Our DFT code, HSE06 single point with band energies (8 atoms, 75 k-points, bands at 2 k-points): 41 s on 16 vCPUs (AMD EPYC).", "Our DFT code, r²SCAN single point with band energies (8 atoms, 5×5×5 k-mesh, bands at 4 k-points): 22 s on 4 vCPUs (AMD EPYC).", "Our DFT code, r²SCAN DFPT Γ-point phonons, permittivity and Born charges with their ground state (8 atoms, 200 k-points, 4,320-point k-mesh for the field's response in a reduced basis): 29 min on 32 vCPUs (Intel Xeon).", "pydefect, finite-size charge corrections, 28 runs: 2 to 3 s each on 4 vCPUs (AMD EPYC), summing to 64 s.", "Its runs, timed or not, include those on the perfect crystal, and any on an element, but not those behind its hull of competing phases."]}}